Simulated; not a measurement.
{"formula": "Mg3Ag4Al", "space_group": "I4/mmm", "property": "electric field gradients and quadrupole couplings", "method": {"name": "r²SCAN", "program": "dft", "known_error": "In our tests on 74 crystals, 83 quadrupole couplings of various elements lay typically 10% from the measured ones, and within 25% four times in five, though small ones can be far off."}, "notes": ["The gradients are for atoms at rest. Vzz is the tensor's principal value of largest size. A coupling is the size of eQVzz/h, for the isotope's tabulated quadrupole moment Q (Stone, IAEA, INDC(NDS)-0833, 2021). A site's number counts its element's sites in the structure's order."], "caution": "Some of these results are doubtful; see the notes after them.", "structure": {"cell": {"a": 4.607, "c": 13.127}, "sites": [["Mg", "2a", 0, 0, 0], ["Mg", "4e", 0, 0, 0.2528], ["Ag", "8g", 0, 0.5, 0.12], ["Al", "2b", 0, 0, 0.5]], "relaxed_in": "r²SCAN", "starting_structure": "a calculated one from the Alexandria database"}, "values": {"sites": {"Mg1": {"Vzz_1e21_V_per_m2": -0.18, "asymmetry": 0.0, "isotope": "25Mg", "quadrupole_coupling_size_MHz": 0.862, "highest_NQR_line_MHz": 0.259}, "Mg2": {"Vzz_1e21_V_per_m2": 0.05, "asymmetry": 0.0, "isotope": "25Mg", "quadrupole_coupling_size_MHz": 0.229, "highest_NQR_line_MHz": 0.069}, "Ag": {"Vzz_1e21_V_per_m2": 1.49, "asymmetry": 0.93}, "Al": {"Vzz_1e21_V_per_m2": 0.27, "asymmetry": 0.0, "Vzz_axis": "along c", "isotope": "27Al", "quadrupole_coupling_size_MHz": 0.96, "highest_NQR_line_MHz": 0.288}}}, "ground_state": {"method": "r²SCAN", "program": "dft", "energy_above_hull_meV_per_atom": 0, "magnetic_order": "none"}, "notes_on_the_results": {"notes": ["At Al, a coarser mesh of k-points changes the gradient by 6%.", "By Löwdin's projections, Al's p orbital along the axis of Vzz holds 1.08 electrons, and the two across it 1.11 each on average. These counts move charge from anions to cations, so they compare only between sites with like neighbours, and to about 0.03 electron. In our tests an imbalance of under 0.2 electron followed the gradient poorly.", "At Mg1, Mg2 and Ag, a coarser mesh of k-points may change the gradient by up to a quarter, or by 0.04 × 10²¹ V/m² where it is small.", "Where the asymmetry is near 1, Vzz's sign and axis say little."]}, "run_times": {"this_property": ["r²SCAN single point with electric field gradients (8 atoms, 3,087 k-points): 10 s on 16 vCPUs (AMD EPYC).", "r²SCAN single point with electric field gradients (8 atoms, 1,600 k-points): 22 s on 4 vCPUs (AMD EPYC).", "r²SCAN single point (8 atoms, 800 k-points): 21 s on 4 vCPUs (AMD EPYC).", "Together these used 5.5 vCPU-minutes."]}}